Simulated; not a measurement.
{"formula": "Mn2Se3", "space_group": "P-3m1", "property": "magnetic ground state among collinear orders", "method": {"name": "r²SCAN+rVV10", "program": "dft", "known_error": "On metals of V to Ni other than oxides and halides in our tests, it told rightly whether a magnet has a net moment or is an antiferromagnet in 82 of 96, made strong magnets' net moments 14% too large on average, and gave moments to 13 of 22 that have no magnetic order. Its competing phases and elements may have used any of our builds. Put on one zero, their energies agreed within 0.13 meV per atom in nine of ten, but about one magnetic run in fifty ended in another state."}, "notes": ["The moments are spins alone, and a site's is that within a sphere whose radius is about 0.4 of its atom's shortest bond.", "A label such as Se1 counts that element's sites, in the structure's order.", "The polarisation is averaged over about 0.1 eV.", "Without a U, r²SCAN+rVV10 can turn an insulating sulfide or selenide with moments into a metal, as r²SCAN did GaV₄S₈ in our tests, though most such metals had no gap in HSE06 either.", "r²SCAN+rVV10 can give a metal moments that are too large, or that the real one lacks, and can choose the wrong order.", "r²SCAN's large moments on Mn made several metals' volumes over 5% too large in our tests."], "caution": "Some of these results are doubtful; see the notes after them.", "structure": {"cell": {"a": 3.659, "c": 9.058}, "sites": [["Mn", "2d", "1/3", "2/3", 0.183], ["Se", "1a", 0, 0, 0], ["Se", "2d", "1/3", "2/3", 0.671]], "relaxed_in": "r²SCAN+rVV10", "starting_structure": "a calculated one from the Alexandria database"}, "values": {"magnetic_order": "ferromagnetic", "kind_of_order_is_decided_in_this_method": true, "net_moment_μB_per_formula_unit": 8.0, "magnetisation_T": 0.89, "site_moments_μB": {"Mn": 3.91, "Se1": -0.08, "Se2": -0.14}, "spin_polarisation_at_fermi_level_percent": 100, "whole_band_gap_of_the_insulating_spin_eV": 1.2, "list_of_orders": [{"order": "parallel spins", "energy_meV_per_magnetic_atom": 0}, {"order": "spins opposed in none of the Mn–Mn pairs at 3.66 Å, none at 3.93 Å, none at 5.37 Å and all at 6.13 Å", "energy_meV_per_magnetic_atom": 12.7}, {"order": "spins opposed in 2/3 of the Mn–Mn pairs at 3.66 Å, 2/3 at 3.93 Å, none at 5.37 Å and 2/3 at 6.13 Å", "energy_meV_per_magnetic_atom": 78}, {"order": "spins opposed in 2/3 of the Mn–Mn pairs at 3.66 Å, 2/3 at 3.93 Å, none at 5.37 Å and 1/3 at 6.13 Å", "energy_meV_per_magnetic_atom": 82}, {"order": "spins opposed in none of the Mn–Mn pairs at 3.66 Å, all at 3.93 Å, all at 5.37 Å and none at 6.13 Å", "energy_meV_per_magnetic_atom": 204}]}, "ground_state": {"method": "r²SCAN+rVV10", "program": "dft", "energy_above_hull_meV_per_atom": 36}, "notes_on_the_results": {"notes": ["By their coarse meshes of k-points, the list's energies can be several meV off.", "Another structure of this formula, one from Alexandria in space group C2/m, lies 30 meV per atom below the crystal.", "The pairs that Se bridges at over 140° are Mn–Se–Mn at 5.37 Å (180°).", "This is the lowest state found from ten collinear starts. The list's distances and energies, per Mn, are from rougher runs with fewer k-points, on the structure relaxed from parallel spins. With the two compared states relaxed and with the full k-points, the best other state lies 13.9 meV per Mn higher. The list leaves out further states, from +128 up.", "The Mn ions lie on a symmetry axis and, by a rough count from the net moment, may have their d level partly filled, and no run started from a Jahn–Teller distortion that alternates from ion to ion. So r²SCAN+rVV10 could have missed a gap that needs such a distortion, or an order of the orbitals or charges.", "It is a half-metal, with its gap in the minority spin."]}}